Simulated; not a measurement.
{"formula": "Cs3In2Cl7", "space_group": "I4/mmm", "property": "Bader charges", "method": {"name": "r²SCAN+rVV10, with Bader's analysis of the density", "program": "our DFT code", "known_error": "In our tests on over 100 crystals, our DFT code's and VASP's mean charges of an element differed by 0.01 e in the median, and by about 0.3 e at most, in perchlorates, where our DFT code's match a calculation with all the electrons."}, "notes": ["Sites are numbered by element in the order of the structure's list, and are given only where an element's atoms differ by 0.05 e or more.", "A Bader charge is not an oxidation state: in a salt it's usually smaller, and in an alloy it also counts how the atoms share the space.", "Our own script averages the atoms' charges, and gives any maximum of the density on a bond between two like atoms of a non-metal or metalloid to those atoms.", "Electrons between the atoms, as in an electride, count as an atom's unless the density has a maximum there."], "caution": "The crystal's structure or ground state is in some doubt; see the notes after the results.", "structure": {"cell": {"a": 5.342, "c": 27.892}, "sites": [["Cs", "2a", 0, 0, 0], ["Cs", "4e", 0, 0, 0.1822], ["In", "4e", 0, 0, 0.4016], ["Cl", "2b", 0, 0, 0.5], ["Cl", "4e", 0, 0, 0.3046], ["Cl", "8g", 0, 0.5, 0.096]], "relaxed_in": "r²SCAN+rVV10", "starting_structure": "a calculated one from the Alexandria database"}, "values": {"mean_charges_e": {"Cs": 0.88, "In": 1.26, "Cl": -0.74}, "charges_of_unlike_sites_e": {"Cl1": -0.74, "Cl2": -0.78, "Cl3": -0.72}, "mean_basin_volumes_Å3": {"Cs": 39.2, "In": 18.0, "Cl": 33.3}}, "ground_state": {"method": "r²SCAN+rVV10", "program": "our DFT code", "energy_above_hull_meV_per_atom": 72, "magnetic_order": "none"}, "notes_on_the_results": {"notes": ["The basins leave out 3% of the cell, where the density is under 0.001 electrons per bohr³.", "The remaining notes are on the crystal's structure and ground state.", "In our runs, under 1% of the halogen-rich crystals that began from a measured structure were metals without moments. So the real crystal may distort, split its valences or take moments, and have a gap, though HSE06 seldom opened one in such a metal's own structure."]}, "run_times": {"this_property": ["Our DFT code, r²SCAN+rVV10 single point with Bader charges (12 atoms, 256 k-points): 19 s on 16 vCPUs (Intel Xeon)."]}}